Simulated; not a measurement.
{"formula": "FrLiSO3·2H2O", "space_group": "Cm", "property": "electric field gradients and quadrupole couplings", "method": {"name": "r²SCAN", "program": "dft", "known_error": "In our tests on 74 crystals, 83 quadrupole couplings of various elements lay typically 10% from the measured ones, and within 25% four times in five, though small ones can be far off."}, "notes": ["The gradients are for atoms at rest. Vzz is the tensor's principal value of largest size. A coupling is the size of eQVzz/h, for the isotope's tabulated quadrupole moment Q (Stone, IAEA, INDC(NDS)-0833, 2021). A site's number counts its element's sites in the structure's order.", "We haven't compared a gradient at Fr with measurement, so the known error doesn't cover it.", "Our tests had no ²H. Where water or a CH₃, NH₃ or NH₄ group turns, a measured coupling is an average, and can be far smaller.", "The values leave out spin–orbit coupling.", "The remaining notes are on the crystal's structure and ground state.", "Nearly all the compounds of Fr from which the hull is built are copies of like elements' compounds, so a missing competing phase is likelier than usual.", "The gap in r²SCAN is typically 20 to 30% too narrow, by our tests."], "caution": "Some of these results are doubtful; see the notes after them.", "structure": {"cell": {"a": 12.153, "b": 5.703, "c": 4.777, "beta": 109.08}, "sites": [["Fr", "2a", 0, 0, 0], ["Li", "2a", 0.3255, 0, 0.3859], ["H", "2a", 0.5433, 0, 0.4413], ["H", "2a", 0.5454, 0, 0.7757], ["H", "4b", 0.2442, 0.1338, 0.7965], ["S", "2a", 0.7409, 0, 0.2869], ["O", "2a", 0.2361, 0, 0.6623], ["O", "2a", 0.4939, 0, 0.5685], ["O", "2a", 0.6073, 0, 0.1631], ["O", "4b", 0.2785, 0.2856, 0.1468]], "relaxed_in": "r²SCAN", "starting_structure": "a guess, made by putting other elements into another crystal's structure, with its cell estimated from like compounds, by learned potentials and a fit to DFT's volumes"}, "values": {"sites": {"Fr": {"Vzz_1e21_V_per_m2": 20.4, "asymmetry": 0.12}, "Li": {"Vzz_1e21_V_per_m2": 0.075, "asymmetry": 0.35, "Vzz_axis": "at 79° to its shortest bond (to O)", "isotope": "7Li", "quadrupole_coupling_size_MHz": 0.073, "highest_NQR_line_MHz": 0.037}, "H1": {"Vzz_1e21_V_per_m2": 3.24, "asymmetry": 0.13, "isotope": "2H", "quadrupole_coupling_size_MHz": 0.224, "highest_NQR_line_MHz": 0.175}, "H2": {"Vzz_1e21_V_per_m2": 3.25, "asymmetry": 0.11, "isotope": "2H", "quadrupole_coupling_size_MHz": 0.225, "highest_NQR_line_MHz": 0.175}, "H3": {"Vzz_1e21_V_per_m2": 3.43, "asymmetry": 0.12, "isotope": "2H", "quadrupole_coupling_size_MHz": 0.237, "highest_NQR_line_MHz": 0.185}, "S": {"Vzz_1e21_V_per_m2": -19.9, "asymmetry": 0.02, "isotope": "33S", "quadrupole_coupling_size_MHz": 33.4, "highest_NQR_line_MHz": 16.7}, "O1": {"Vzz_1e21_V_per_m2": -12.9, "asymmetry": 0.86, "isotope": "17O", "quadrupole_coupling_size_MHz": 7.97, "highest_NQR_line_MHz": 2.16}, "O2": {"Vzz_1e21_V_per_m2": -12.8, "asymmetry": 0.85, "isotope": "17O", "quadrupole_coupling_size_MHz": 7.94, "highest_NQR_line_MHz": 2.15}, "O3": {"Vzz_1e21_V_per_m2": 12.0, "asymmetry": 0.2, "isotope": "17O", "quadrupole_coupling_size_MHz": 7.45, "highest_NQR_line_MHz": 2.22}, "O4": {"Vzz_1e21_V_per_m2": 12.6, "asymmetry": 0.01, "isotope": "17O", "quadrupole_coupling_size_MHz": 7.77, "highest_NQR_line_MHz": 2.33}}}, "ground_state": {"method": "r²SCAN", "program": "dft", "energy_above_hull_meV_per_atom": 47, "magnetic_order": "none"}, "notes_on_the_results": {"notes": ["Where the asymmetry is near 1, Vzz's sign and axis say little."]}, "run_times": {"this_property": ["r²SCAN single point with electric field gradients (12 atoms, 240 k-points): 44 s on 4 vCPUs (Intel Xeon)."]}}